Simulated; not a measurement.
{"formula": "OsO4", "space_group": "I-42m", "property": "refractive index and optical absorption", "method": {"name": "r²SCAN+rVV10 by independent particles, moved to HSE06's gap, without excitons, local fields, phonons or spin–orbit coupling", "program": "dft", "known_error": "In our tests on three crystals of molecules or rare-gas atoms the refractive index was 6 to 9% too high, partly because their relaxed cells are denser than the measured ones."}, "notes": ["The onsets rest on HSE06's gap, which is too narrow in such crystals, and leave out excitons, which lower a real edge and so take back much of that error, or reverse it. In our two tests, that gap lay 0.3 and 0.4 eV above the measured edge of absorption.", "Coordinates of k are in the reciprocal axes of the conventional cell.", "The remaining notes are on the crystal's structure and ground state.", "In a crystal of molecules, the gap in r²SCAN+rVV10 was typically 35 to 45% narrower than by G₀W₀ in our tests."], "caution": "Some of these results are doubtful; see the notes after them.", "structure": {"cell": {"a": 4.34, "c": 7.984}, "sites": [["Os", "2a", 0, 0, 0], ["O", "8i", 0.2267, 0.2267, 0.1219]], "relaxed_in": "r²SCAN+rVV10", "starting_structure": "a calculated one from the Materials Project"}, "values": {"refractive_index_at_long_wavelengths": 2.1, "electronic_permittivity": 4.41, "refractive_index_at_589_nm": 2.18, "refractive_index_at_589_nm_by_polarisation": {"across c": 2.18, "along c": 2.17}, "birefringence_at_long_wavelengths": 0.009, "birefringence_at_589_nm": 0.01, "abbe_number": 20, "onset_of_direct_absorption_at_1_per_μm_eV": 4.77, "onset_above_band_gap_eV": 0.25, "onset_of_direct_absorption_at_10_per_μm_eV": 4.89, "direct_absorption_at_589_nm_per_μm": 0, "efficiency_of_an_ideal_solar_cell_0.5_μm_thick_by_direct_absorption_percent": 0.0}, "ground_state": {"method": "r²SCAN+rVV10", "program": "dft", "energy_above_hull_meV_per_atom": 6, "magnetic_order": "none"}, "notes_on_the_results": {"notes": ["Every transition is moved up by 1.02 eV, which makes the least direct gap 4.77 eV, as in HSE06. The band gap in HSE06 is 4.51 eV, and without phonons nothing is absorbed between the two.", "The transition across r²SCAN+rVV10's least direct gap, at the zone-boundary point k = (0, 0, 1), is allowed: its Kane energy 2|p|²/m is 1.65 eV, as a mean over polarisations (2.5 across c and 0.00 along c). That is summed over the 2 transitions within about 0.03 eV of the lowest. Another strong transition lies only 0.15 eV higher, and isn't counted.", "The polarisations' onsets lie close together: their spread, from where one reaches 1 per μm to where all do, is 0.02 eV.", "Up to 12 eV, the mean ε₂, smoothed by 0.1 eV, has peaks of 17 at 5.3 eV, 7.0 at 7.7 eV, 9.7 at 10.0 eV and 3.7 at 11.8 eV.", "Spin–orbit coupling, which is left out, narrows the least direct gap by 0.08 eV, and may move the onsets by as much.", "The remaining notes are on the crystal's structure and ground state.", "The crystal's relaxation began in space group C2 with 5 atoms in the primitive cell, and ended within 0.03 Å of the higher symmetry of space group I-42m.", "The crystal lies 6 meV per atom above another structure of this formula, one from the Materials Project in space group C2/c."]}, "run_times": {"this_property": ["HSE06 single point with band energies (5 atoms, 75 k-points, bands at 5 k-points): 8 s on 16 vCPUs (AMD EPYC).", "r²SCAN+rVV10 single point with independent-particle optics (5 atoms, 245 k-points, 42 bands, k·p interpolation between the k-points): 18 s on 4 vCPUs (AMD EPYC).", "r²SCAN+rVV10 single point with independent-particle optics (5 atoms, 245 k-points, 1 k-point for the optics, 15 empty bands): 13 s on 4 vCPUs (AMD EPYC).", "Together these used 4.2 vCPU-minutes."]}}